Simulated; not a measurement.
{"formula": "In6S7", "space_group": "P2_1/m", "property": "relaxed structure and ground state", "method": {"name": "PBE+D3", "program": "dft", "in_general": "The crystal is relaxed with density functional theory in a plane-wave PAW code, using PBE+D3, with spin. That is PBE, a GGA functional, with the D3(BJ) correction for dispersion forces. DFT starts from a learned potential's guess (PET-MAD or PET-OMat) where that lies near the starting structure, and from the starting structure too where the guess goes far. A few collinear magnetic orders are tried wherever a moment survives, and the relaxation keeps the starting symmetry unless such an order lowers it. All this is at 0 K, for perfectly ordered crystals, without zero-point energy, spin–orbit coupling or a Hubbard U."}, "structure": {"cell": {"a": 9.105, "b": 3.893, "c": 17.109, "beta": 101.69}, "sites": [["In", "2e", 0.0223, 0.25, 0.1055], ["In", "2e", 0.0608, 0.25, 0.6199], ["In", "2e", 0.3259, 0.25, 0.9681], ["In", "2e", 0.4612, 0.25, 0.7733], ["In", "2e", 0.6464, 0.25, 0.4539], ["In", "2e", 0.8136, 0.25, 0.6912], ["S", "2e", 0.1163, 0.25, 0.8425], ["S", "2e", 0.1626, 0.25, 0.4915], ["S", "2e", 0.2502, 0.25, 0.2245], ["S", "2e", 0.5362, 0.25, 0.0916], ["S", "2e", 0.5536, 0.25, 0.5913], ["S", "2e", 0.7593, 0.25, 0.3248], ["S", "2e", 0.8314, 0.25, 0.9687]], "relaxed_in": "PBE+D3", "starting_structure": "a measured one from the Crystallography Open Database", "before_relaxation": {"space_group": "P2_1/m", "cell": {"a": 9.09, "b": 3.887, "c": 17.192, "beta": 101.95}, "sites": [["In", "2e", 0.0213, 0.25, 0.1044], ["In", "2e", 0.0662, 0.25, 0.6214], ["In", "2e", 0.3281, 0.25, 0.9682], ["In", "2e", 0.4704, 0.25, 0.7747], ["In", "2e", 0.6447, 0.25, 0.4535], ["In", "2e", 0.8181, 0.25, 0.6889], ["S", "2e", 0.1174, 0.25, 0.8461], ["S", "2e", 0.1654, 0.25, 0.4947], ["S", "2e", 0.2403, 0.25, 0.2283], ["S", "2e", 0.5359, 0.25, 0.0895], ["S", "2e", 0.5562, 0.25, 0.5906], ["S", "2e", 0.7563, 0.25, 0.3257], ["S", "2e", 0.8311, 0.25, 0.9675]]}}, "values": {"volume_Å3_per_atom": 22.84, "density_g_per_cm3": 5.11, "formation_energy_eV_per_atom": -0.578, "band_gap_eV": 0.12, "least_direct_gap_eV": 0.12, "magnetic_order": "none"}, "measured": ["Measured at an unlisted temperature: a = 9.090 Å, b = 3.887 Å, c = 17.192 Å and β = 101.95° (Hogg and Duffin, Acta Crystallographica 23, 111, 1967; COD 2310405). The relaxed volume is 0.1% smaller. In the measured cell, the relaxed fractional coordinates put every atom within 0.13 Å of its measured place."], "notes_on_the_results": {"notes": ["Relaxed In₆S₇: space group P2_1/m, 26 atoms in the primitive cell, 22.84 Å³ per atom, 5.11 g/cm³", "Neighbours: In1, In3 and In5 have 6 S at 2.55 to 2.80 Å [InS₆ octahedron, angles 83 to 98°]. In2 has 5 S (1 at 2.55, 2 at 2.60 and 2 at 3.16 Å) and 1 In at 2.77 Å [1 more S at 3.74 Å]. In4 has 8 S at 3.02 to 3.57 Å [1 more S at 4.24 Å]. In6 has 3 S (2 at 2.56 and 1 at 2.62 Å) and 1 In at 2.77 Å [InS₃, with angles of 95 and 99°]. S1 has 5 In (3 at 2.57, 1 at 3.38 and 1 at 3.57 Å). S2 and S3 have 5 In (3 at 2.55 to 2.65 and 2 at 3.16 to 3.26 Å). S4 and S6 have 5 In (3 at 2.55 to 2.63 and 2 at 3.02 to 3.04 Å). S5 has 5 In (4 at 2.62 to 2.67 and 1 at 3.38 Å). S7 has 5 In (1 at 2.62, 2 at 2.76 and 2 at 2.80 Å).", "Formation energy: −0.578 eV per atom, from fcc In (space group Fm-3m, not its usual form) and orthorhombic S₈ (space group Fddd).", "Magnetism: no moments survive from a start with parallel spins.", "Band gap (PBE+D3): 0.12 eV, direct, at the zone-boundary point k = (0, 0, 0.5). Here k is in the reciprocal axes of the conventional cell."]}, "run_times": {"this_calculation": ["The learned potential PET-MAD, first guess at the structure, which DFT may not use (26 atoms): 12 s on 4 vCPUs (Intel Xeon).", "PBE+D3 single point (26 atoms, 16 k-points, spin-polarised): 36 s on 4 vCPUs (AMD EPYC).", "PBE+D3 relaxation, 2 runs (26 atoms): 24 s (72 k-points, 2 steps) and 66 s (36 k-points, 11 steps) on 16 vCPUs (Intel Xeon).", "PBE+D3 single point with band energies, 2 runs (26 atoms, 48 k-points): 19 s (bands at 17 k-points) and 32 s (bands at 82 k-points) on 16 vCPUs (Intel Xeon).", "s-dftd3, D3 dispersion energies at several volumes (26 atoms): 2 s on 4 vCPUs (AMD EPYC).", "Together these used 41 vCPU-minutes."]}}